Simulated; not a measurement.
{"series": "On bare bixbyite Y₂O₃(111), one Y atom takes one HCOO after another", "what_changes": "their number", "about": "These values are gathered from the members' own records, and the series may have further members that aren't given here. A pair of members is compared in the methods that have both. The methods disagree on it if two put it in opposite orders, each by more than any stated margin, and it's otherwise too close to tell if one is within that margin. Signs are counted likewise. A percentage is null where the mean size is within the margin. Agreement between methods doesn't show that they're right.", "quantities": [{"quantity": "the energy to take up the last ligand from its acid, in eV", "methods_and_checks": ["A model of a step in thermal atomic layer etching. Materials and reagents are varied systematically, so this pair needn't be a known or workable etch. Each value is the energy of its equation's right side less the left, so a large positive one is a very unfavourable step. What isn't in square brackets is a gas. Each gas is the one written molecule, though some would condense or form dimers, as those of Al and Ga do strongly. Plane-wave PAW DFT, with no zero-point terms. Learned potentials proposed the structures, r²SCAN+rVV10 converged them, and any other method is a single point on those. RPBE has no dispersion term, so can put a state that dispersion binds, as it does a large adsorbed molecule, far too high. This sort missed our check against whether acetylacetone etches oxide powders continuously, a little or not at all, which tests only an order. Over 9 cases, the energy of an atom's whole removal from one flat face in r²SCAN+rVV10 put 7 of 20 like pairs (35%) in the measured order, where the mark was 75% and chance gives 50%. So these energies alone don't tell which oxides an acid etches. No other acid was tested. Split afterwards, 4 of 6 pairs of one valence were right, but only 3 of the other 14. The likely reason is that these energies lack the entropy of the gas that is used up, and so favour a metal that takes more ligands. With two or more ligands on the atom, one search alone can miss a far lower form. "], "members": [{"member": "1", "note": "[surface] + HCOOH → [Y with 1 HCOO, 1 H]. By a learned potential, the surface with 1 HCOO on its Y atom and 1 H on its O atoms is metastable by about 0.7 eV.", "r²SCAN+rVV10": -2.78, "HSE06-D3(BJ)": -2.73, "rev-vdW-DF2": -2.48, "RPBE": -1.86, "ωB97M-V": -2.86}, {"member": "2", "note": "[Y with 1 HCOO, 1 H] + HCOOH → [Y with 2 HCOO, 2 H]. With 2 HCOO, 1 of the surface's own O has changed site. That state's energy includes this, on which the methods can differ much. By a learned potential, the surface with 2 HCOO on its Y atom and 2 H on its O atoms is metastable by about 0.8 eV.", "r²SCAN+rVV10": -2.56, "HSE06-D3(BJ)": -2.51, "rev-vdW-DF2": -2.3, "RPBE": -1.7, "ωB97M-V": -2.67}, {"member": "3", "note": "[Y with 2 HCOO, 2 H] + HCOOH → [Y with 3 HCOO, 3 H]. With 2 HCOO, 1 of the surface's own O has changed site. That state's energy includes this, on which the methods can differ much. With 3 HCOO, 2 of the surface's own O have changed site. That state's energy includes this, on which the methods can differ much. By a learned potential, the surface with 2 HCOO on its Y atom and 2 H on its O atoms is metastable by about 0.8 eV.", "r²SCAN+rVV10": -2.46, "HSE06-D3(BJ)": -2.31, "rev-vdW-DF2": -2.16, "RPBE": -1.37, "ωB97M-V": -2.49}], "agreement": {"margin": 0.03, "all methods but RPBE": {"on_each_member's_sign": {"agree": 3, "disagree": 0}, "on_each_pair's_order": {"agree": 3, "disagree": 0}}, "all methods": {"on_each_member's_sign": {"agree": 3, "disagree": 0}, "on_each_pair's_order": {"agree": 3, "disagree": 0}}, "HSE06-D3(BJ) against r²SCAN+rVV10": {"on_each_member's_sign": {"agree": 3, "disagree": 0}, "on_each_pair's_order": {"agree": 3, "disagree": 0}, "mean_difference": 0.0833, "mean_absolute_difference_as_percent_of_the_mean_size": 3.2, "mean_absolute_difference_in_changes_between_members_as_percent_of_their_mean_size": 31.3}, "rev-vdW-DF2 against r²SCAN+rVV10": {"on_each_member's_sign": {"agree": 3, "disagree": 0}, "on_each_pair's_order": {"agree": 3, "disagree": 0}, "mean_difference": 0.287, "mean_absolute_difference_as_percent_of_the_mean_size": 11.0, "mean_absolute_difference_in_changes_between_members_as_percent_of_their_mean_size": 12.5}, "ωB97M-V against r²SCAN+rVV10": {"on_each_member's_sign": {"agree": 3, "disagree": 0}, "on_each_pair's_order": {"agree": 3, "disagree": 0}, "mean_difference": -0.0733, "mean_absolute_difference_as_percent_of_the_mean_size": 2.8, "mean_absolute_difference_in_changes_between_members_as_percent_of_their_mean_size": 25.0}, "RPBE against r²SCAN+rVV10": {"on_each_member's_sign": {"agree": 3, "disagree": 0}, "on_each_pair's_order": {"agree": 3, "disagree": 0}, "mean_difference": 0.957, "mean_absolute_difference_as_percent_of_the_mean_size": 36.8, "mean_absolute_difference_in_changes_between_members_as_percent_of_their_mean_size": 71.9}}}]}